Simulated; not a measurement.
{"formula": "KZrF5", "space_group": "P-1", "property": "orbital make-up of the electronic states", "method": {"name": "r²SCAN, with Löwdin's projections of the states", "program": "our DFT code", "known_error": "In our tests on 61 crystals, our DFT code and VASP agreed within 0.05 eV on a centre and 1 point on a share nine times in ten, but another choice of orbitals often changes a share by 10 to 60% of itself, and typically moves a centre by 0.1 eV, or by 0.3 for an early metal's d and 0.7 for a metal's p."}, "notes": ["Our DFT code projects the states on free atoms' orbitals, made orthogonal by Löwdin's method, and our own script averages over energy, so counts and shares are approximate.", "A shell's centre is the mean energy of the middle 80% of its filled states, over all its element's atoms, and its marks are the means around their 10% and 90% points. Its count includes its share of the bonds, so a formally empty shell has one too.", "What a shell has below the lowest energy that is counted, as in the 2s bands of N, O and F, is left out, so its count can be short.", "Energies are from the valence-band top, and states are counted down to −12 eV, or −17 for K 3p. A shell may have gaps between its marks, so its centre is a mean and needn't be a level. Weight in a distant band can pull a mark far out, and the centre too.", "The shares of the highest filled and the lowest empty state are means over any states that are degenerate with them. Those within 0.3 eV can differ, since a flatter band nearby can outweigh that state.", "The rest of the states lies in shells that aren't named, such as most elements' outer s, or in no orbital, as between the atoms. Most metals' empty p shells aren't projected on, so their neighbours' counts and shares take in part of that weight.", "The remaining notes are on the crystal's structure and ground state.", "The gap of a halide in r²SCAN is typically 25 to 35% too narrow, by our tests."], "values": {"filled_shells": {"K 3p": {"electrons_per_atom": 6.0, "centre_eV": -9.03, "lower_mark_eV": -9.4, "upper_mark_eV": -8.8}, "Zr 4d": {"electrons_per_atom": 1.5, "centre_eV": -2.84, "lower_mark_eV": -3.8, "upper_mark_eV": -1.2}, "F 2p": {"electrons_per_atom": 5.6, "centre_eV": -1.53, "lower_mark_eV": -3.3, "upper_mark_eV": -0.2}}, "shares_within_0.3_eV_of_the_valence_band_top_percent": {"F 2p": 98, "Zr 4d": 1, "the rest": 1}, "shares_within_0.3_eV_of_the_conduction_band_bottom_percent": {"Zr 4d": 86, "F 2p": 11, "the rest": 4}, "shares_of_the_highest_filled_state_percent": {"F 2p": 99, "the rest": 1}, "shares_of_the_lowest_empty_state_percent": {"Zr 4d": 89, "F 2p": 8, "the rest": 3}}, "structure": {"cell": {"a": 7.367, "b": 8.462, "c": 10.668, "alpha": 75.66, "beta": 72.06, "gamma": 66.34}, "sites": [["K", "2i", 0.2145, 0.0057, 0.2711], ["K", "2i", 0.2459, 0.6521, 0.5709], ["K", "2i", 0.2763, 0.314, 0.928], ["Zr", "2i", 0.2177, 0.5273, 0.244], ["Zr", "2i", 0.2418, 0.8342, 0.9313], ["Zr", "2i", 0.2658, 0.1595, 0.5811], ["F", "2i", 0.0779, 0.7367, 0.3609], ["F", "2i", 0.0925, 0.0562, 0.0391], ["F", "2i", 0.1113, 0.3865, 0.699], ["F", "2i", 0.1278, 0.6296, 0.0538], ["F", "2i", 0.1541, 0.3349, 0.2109], ["F", "2i", 0.1653, 0.0033, 0.5301], ["F", "2i", 0.1672, 0.3705, 0.4379], ["F", "2i", 0.1862, 0.057, 0.7795], ["F", "2i", 0.1895, 0.7494, 0.7944], ["F", "2i", 0.3218, 0.74, 0.1241], ["F", "2i", 0.4369, 0.5037, 0.3267], ["F", "2i", 0.4673, 0.923, 0.9036], ["F", "2i", 0.4803, 0.2245, 0.61], ["F", "2i", 0.4905, 0.3885, 0.1113], ["F", "2i", 0.4872, 0.0959, 0.396]], "relaxed_in": "r²SCAN", "starting_structure": "a measured one from the Crystallography Open Database"}, "ground_state": {"method": "r²SCAN", "program": "our DFT code", "energy_above_hull_meV_per_atom": 0, "magnetic_order": "none"}, "notes_on_the_results": {"notes": ["The highest energy at which K 3p holds most of the states is −8.75 eV, and the next band begins 4.60 eV above that."]}, "run_times": {"this_property": ["Our DFT code, r²SCAN single point with density of states (42 atoms, 48 k-points, 432-point k-mesh for the density of states): 3.4 min on 16 vCPUs (AMD EPYC)."]}}